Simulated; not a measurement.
{"formula": "Ca2SnS", "space_group": "R-3m", "property": "Mössbauer parameters", "of": {"nucleus": "119Sn"}, "method": {"name": "r²SCAN+rVV10", "program": "dft", "known_error": "In our tests its isomer shifts missed 27 measured ones by 0.12 mm/s on average, and its splittings were typically a quarter off, and too large for tin(II)."}, "notes": ["The parameters are for atoms at rest. Velocities are for the γ ray of 23.87 keV. The splitting has the sign of eQVzz, for the excited level's tabulated quadrupole moment Q of −132 mb (Stone, IAEA, INDC(NDS)-0833, 2021).", "The isomer shift is against CaSnO₃ or SnO₂, from the density at the nucleus by a straight line that is fitted to the measured shifts of 27 sites. How well it ranks similar crystals hasn't been tested.", "Spin–orbit coupling is left out, which can move the gradients at and beside Sn. In our tests it moved some heavy elements' by next to nothing, and Bi's in Bi₂Se₃ by over half."], "structure": {"cell": {"a": 3.904, "c": 24.32}, "sites": [["Ca", "6c", 0, 0, 0.235], ["Sn", "3a", 0, 0, 0], ["S", "3b", 0, 0, 0.5]], "relaxed_in": "r²SCAN+rVV10", "starting_structure": "a calculated one from the Alexandria database"}, "values": {"sites": {"Sn": {"isomer_shift_mm_per_s": 2.33, "quadrupole_splitting_mm_per_s": 3.47, "Vzz_1e21_V_per_m2": -41.9, "asymmetry": 0, "Vzz_axis": "along c"}}}, "ground_state": {"method": "r²SCAN+rVV10", "program": "dft", "energy_above_hull_meV_per_atom": 127, "magnetic_order": "none"}, "notes_on_the_results": {"notes": ["By Löwdin's projections, Sn's valence shell holds 1.58 s and 3.03 p electrons, of which the p orbital along the axis of Vzz holds 1.39 electrons, and the two across it 0.82 each on average. These counts move charge from anions to cations, so they compare only between sites with like neighbours, and to about 0.03 electron. In our tests such counts followed large changes of a gradient, but not always those of about 10%. In a few test crystals an s electron was worth about +3.6 mm/s of shift, and a p electron −0.4."]}, "run_times": {"this_property": ["r²SCAN+rVV10 single point with electric field gradients, 2 runs (4 atoms): 8 s (4,624 k-points) and 15 s (10,800 k-points) on 16 vCPUs (AMD EPYC).", "r²SCAN+rVV10 single point (4 atoms, 2,646 k-points): 9 s on 16 vCPUs (AMD EPYC).", "Together these used 8.5 vCPU-minutes."]}}